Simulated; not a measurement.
{"formula": "LaY3Al4O12", "space_group": "R32", "property": "band gap", "method": {"name": "HSE06, without phonons or spin–orbit coupling, but for the values that name the coupling", "program": "dft"}, "notes": ["Whether the gap is direct is left open, since the calculated cell is nearly 2 copies of a smaller one, whose bands it folds together."], "structure": {"cell": {"a": 5.29, "c": 25.536}, "sites": [["La", "3a", 0, 0, 0], ["Y", "3b", 0, 0, 0.5], ["Y", "6c", 0, 0, 0.2491], ["Al", "6c", 0, 0, 0.1258], ["Al", "6c", 0, 0, 0.3757], ["O", "9d", 0.4523, 0, 0], ["O", "9e", 0.4273, 0, 0.5], ["O", "18f", 0.0031, 0.5731, 0.2485]], "relaxed_in": "r²SCAN", "starting_structure": "a guess, made by putting other elements into another crystal's structure, and relaxing or resizing it with learned potentials"}, "values": {"band_gap_eV": 6.51, "gap_type": null, "least_direct_gap_eV": null, "band_gap_with_spin_orbit_eV": 6.49}, "ground_state": {"method": "r²SCAN", "program": "dft", "energy_above_hull_meV_per_atom": 30, "band_gap_eV": 5.37, "magnetic_order": "none"}, "notes_on_the_results": {"notes": ["The gap with spin–orbit coupling is HSE06's, less the 0.02 eV that the coupling takes from the gap in r²SCAN on this structure."], "on_the_method": {"known_error": "In our tests on 19 crystals other than halides to which it gave over 6 eV, HSE06 missed the measured gap, mostly an edge of absorption, by 0.65 eV on average, and was usually too narrow."}}, "run_times": {"this_property": ["HSE06 single point with band energies (20 atoms, 36 k-points, bands at 4 k-points): 24 s on 16 vCPUs (AMD EPYC).", "r²SCAN+SOC single point with band energies (20 atoms, 49 k-points, with a search for the band edges over many further k-points): 31 s on 16 vCPUs (AMD EPYC).", "Together these used 15 vCPU-minutes.", "Of these, the runs added for a study of the band edges with spin–orbit coupling (methods run: r²SCAN+SOC) used 8.3 vCPU-minutes.", "A calculation may also rest on runs that weren't added for it."]}}